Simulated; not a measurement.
{"formula": "NaYbIrH6", "space_group": "F-43m", "property": "orbital make-up of the electronic states", "method": {"name": "r²SCAN, with Löwdin's projections of the states", "program": "our DFT code", "known_error": "In our tests on 61 crystals, our DFT code and VASP agreed within 0.05 eV on a centre and 1 point on a share nine times in ten, but another choice of orbitals often changes a share by 10 to 60% of itself, and typically moves a centre by 0.1 eV, or by 0.3 for an early metal's d and 0.7 for a metal's p."}, "notes": ["Our DFT code projects the states on free atoms' orbitals, made orthogonal by Löwdin's method, and our own script averages over energy, so counts and shares are approximate.", "A shell's centre is the mean energy of the middle 80% of its filled states, over all its element's atoms, and its marks are the means around their 10% and 90% points. Its count includes its share of the bonds, so a formally empty shell has one too.", "Energies are from the valence-band top, and states are counted down to −12 eV, or −17 for Yb 5d. A shell may have gaps between its marks, so its centre is a mean and needn't be a level. Weight in a distant band can pull a mark far out, and the centre too.", "The shares of the highest filled and the lowest empty state are means over any states that are degenerate with them. Those within 0.3 eV can differ, since a flatter band nearby can outweigh that state.", "The rest of the states lies in shells that aren't named, such as most elements' outer s, or in no orbital, as between the atoms. Most metals' empty p shells aren't projected on, so their neighbours' counts and shares take in part of that weight.", "The d shell of Yb is wide enough to take in part of the neighbours' states, so its weight in the filled states can be too high.", "The remaining notes are on the crystal's structure and ground state.", "r²SCAN binds trivalent Yb too weakly, by about 0.6 eV for each Yb atom beyond its usual error, and divalent YbCl₂ by 0.4, in our tests against measurement.", "r²SCAN puts ytterbium's filled 4f states too high, so the real gap may be much wider than r²SCAN's."], "values": {"filled_shells": {"Yb 5d": {"electrons_per_atom": 1.5, "centre_eV": -5.64, "lower_mark_eV": -8.7, "upper_mark_eV": -3.8}, "Yb 4f": {"electrons_per_atom": 13.9, "centre_eV": -0.03, "lower_mark_eV": -0.1, "upper_mark_eV": 0.0}, "Ir 5d": {"electrons_per_atom": 8.0, "centre_eV": -4.89, "lower_mark_eV": -7.8, "upper_mark_eV": -3.9}, "H 1s": {"electrons_per_atom": 1.2, "centre_eV": -6.05, "lower_mark_eV": -8.9, "upper_mark_eV": -4.4}}, "shares_within_0.3_eV_of_the_valence_band_top_percent": {"Yb 4f": 99, "Ir 5d": 1}, "shares_within_0.3_eV_of_the_conduction_band_bottom_percent": {"Ir 5d": 27, "Yb 5d": 26, "Yb 4f": 26, "H 1s": 16, "the rest": 4}, "shares_of_the_highest_filled_state_percent": {"Yb 4f": 99, "H 1s": 1}, "shares_of_the_lowest_empty_state_percent": {"Yb 4f": 58, "Ir 5d": 16, "Yb 5d": 14, "H 1s": 9, "the rest": 2}}, "structure": {"cell": {"a": 7.128}, "sites": [["Na", "4a", 0, 0, 0], ["Yb", "4b", 0.5, 0.5, 0.5], ["Ir", "4c", 0.25, 0.25, 0.25], ["H", "24g", 0.0152, 0.25, 0.25]], "relaxed_in": "r²SCAN", "starting_structure": "a guess, made by putting other elements into another crystal's structure, and relaxing or resizing it with learned potentials"}, "ground_state": {"method": "r²SCAN", "program": "our DFT code", "energy_above_hull_meV_per_atom": 0, "magnetic_order": "none"}, "notes_on_the_results": {"notes": ["These states are calculated without spin–orbit coupling, which would split Ir 5d and Yb 4f, and could mix or swap the make-up of the band edges.", "The remaining notes are on the crystal's structure and ground state.", "Spin–orbit coupling takes the ground state's density of states at the Fermi level from 0.00 to 1.96 per eV per atom."]}, "run_times": {"this_property": ["Our DFT code, r²SCAN single point with density of states (9 atoms, 9×9×9 k-mesh, 14×14×14 k-mesh for the density of states): 30 s on 4 vCPUs (Intel Xeon)."]}}